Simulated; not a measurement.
{"molecule": "RhCl4", "what": "How rhodium tetrachloride ionises, takes up an electron and breaks into ions, in the gas", "formula": "Cl4Rh", "about": "Each species is calculated as one molecule in vacuum, in its lowest form found. Molecules are chosen to fill series, and some have never been made.", "series": ["The ions of MCl4, in the gas", "The ions of RhX4, in the gas", "The ions of RhClₙ, in the gas", "Ions by the loss of Cl from MCl4, in the gas", "Ions by the loss of X from RhX4, in the gas", "Ions by the loss of Cl from RhClₙ, in the gas"], "method": {"program": "PySCF 2.15.1, with density fitting. Our own code converges most of its orbitals, by direct minimisation, moves the atoms, and does some of its sums in a faster order.", "structures": "Relaxed in ωB97X-D3(BJ) and def2-TZVP (def2-SVP on C and H past 12 atoms), with core potentials beyond Kr, and with diffuse s and p functions for an anion. Differences of its forces gave the harmonic vibrations. Hirshfeld's charges and spins rest on spherical, spin-restricted Hartree–Fock atoms in their ground configurations, with fractional fillings.", "search": "A neutral's shapes, conformers and spins were searched with the learned potential OrbMol-v2, and then with DFT. Each ion was relaxed in its likely spins, first in def2-SVP, from the neutral's structure, from forms that the potential proposed and, with up to 8 atoms, from stretched and bent ones. It's the lowest form that any start reached, even if its bonds changed. Other isomers weren't searched for, and may lie lower.", "energies": "Differences of single points on those structures, with all electrons and scalar relativity (X2C), in x2c-TZVPPall with diffuse s, p and d functions (on H, x2c-TZVPall with a diffuse s). Each electronic state is the lowest found in ωB97X-D3(BJ), and the other methods start from it. Open shells are unrestricted, and so is a singlet where that was found to lower it. The main method is ωB97M-V, whose VV10 term is added after convergence, and B2GP-PLYP is a double hybrid. Each species has the spin that is lowest in ωB97M-V, unless all three other functionals put another lower. PBE0, and r²SCAN more so, tend to spread a hole or an extra electron too widely, which makes such ions too stable. An anion counts only if it holds its electron, in ωB97M-V and at its own structure, since the energy of one that doesn't depends on the basis.", "CCSD(T)": "On BHandHLYP's determinant of the same state, in x2c-QZVPPall with diffuse s to f functions (on H, x2c-TZVPPall with diffuse s and p). The empty orbitals are cut to the natural ones with fillings over about 10⁻⁴, and MP2 adds the rest. The valence is correlated, with the outer core of groups 1 to 12 and the filled d shell of groups 13 and 14. It isn't extrapolated to a complete basis.", "shared_terms": "Every method's value includes the same spin–orbit shift, from two-component X2C with Boettger's screening, in a split-valence basis, with 30% exact and 70% non-collinear Slater exchange, whose spin part is scaled where a transition metal's spin would otherwise change. In tests that scaling itself lowered a state by up to 0.14 eV (2% of an ionisation energy), and which states had it isn't recorded. The shift can also miss much of a degenerate level's lowering, which matters most in small radicals of heavy metals. Adiabatic values and thresholds are for 0 K, with the same unscaled zero-point energies. Vertical ones have none. An affinity is positive where the anion lies below the neutral.", "neutrals_whose_search_was_refined_in_PBE0-D3(BJ)_in_dft": ["RhCl3"]}, "checks_against_measurements": ["On 24 measured vertical ionisation energies of transition metals' compounds (d⁰ and d¹⁰ halides and oxides, metallocenes and two carbonyls), ωB97M-V is off by a mean of 0.22 eV (2.3%), which passes the limit of 5% that was set beforehand, as do its trends. It had no case like this one, so this counts as unchecked.", "On 23 measured adiabatic ionisation energies of transition metals' compounds (small oxides, carbonyls, Cp compounds and three monofluorides), ωB97M-V is off by a mean of 0.22 eV (2.9%), which passes the limit of 5% that was set beforehand, as do its trends. It had no case like this one, so this counts as unchecked.", "On 36 measured adiabatic electron affinities of transition metals' compounds (mostly oxides and carbonyls, with only two halides), ωB97M-V is off by a mean of 0.20 eV (9.8%), which passes the limit of 12% that was set beforehand, as do its trends. It had no case like this one, so this counts as unchecked.", "On 14 measured vertical detachment energies (two thirds of them of metal halides' closed-shell anions), ωB97M-V is off by a mean of 0.13 eV (2.7%), but that is too few to judge. It gave no value for 1 more. Its mean signed error is -2.0%, and its largest is 0.22 eV. Its differences between related molecules are 17% off, and 5 of the 5 that are clearly not zero have the right sign. The other methods' mean errors are PBE0-D3(BJ) 11.1% on 14, r²SCAN-D4 15.0% on 14, B2GP-PLYP-D3(BJ) 5.4% on 14, CCSD(T) 1.2% on 14.", "On 16 measured thresholds of dissociative ionisation (of halomethanes, three hydrides and three carbonyls), ωB97M-V is off by a mean of 0.25 eV (2.1%), which passes the limit of 3% that was set beforehand, as do its trends. It had no case like this one, so this counts as unchecked.", "Vertical affinities and the other thresholds have no check of their own."], "check_of_the_search": "120 of these molecules, of up to 25 atoms, were drawn at random and calculated again from other starts, with twice the search. Of 63 main-group ones, 59 kept their ionisation energies and adiabatic affinity within 0.05 eV (about 0.5% of an ionisation energy), and in 1 a value changed by over 0.2 eV or only one search found the ion. Of 57 with a transition metal, 54 kept their ionisation energies and adiabatic affinity within 0.05 eV (about 0.5% of an ionisation energy), and in none a value changed by over 0.2 eV or only one search found the ion.", "check_in_a_second_code": "Psi4 1.11 repeated ωB97M-V's single points for 56 small molecules drawn at random, from its own first guess and with no search for the electronic state. Of 99 adiabatic ionisation energies and affinities, 88 agree within 0.02 eV (about 0.2% of an ionisation energy, or 1% of an affinity), and 9 differ by over 0.1 eV. In 8 of those Psi4's total energies are the higher, as they would be if it stopped in a higher state. The median difference is 0.3 meV. ", "doubts": ["Some of these results are doubtful; see the notes after them."], "ionisation": {"vertical_ionisation_energy": {"eV": {"ωB97M-V": 10.42, "PBE0-D3(BJ)": 10.11, "r²SCAN-D4": 9.76, "B2GP-PLYP-D3(BJ)": 9.8, "CCSD(T)": 10.13}, "agreement": "They agree on its sign, and span 0.66 eV (6% of ωB97M-V's).", "of_which_eV": {"spin–orbit": -0.02}}, "adiabatic_ionisation_energy": {"eV": {"ωB97M-V": 9.99, "PBE0-D3(BJ)": 9.76, "r²SCAN-D4": 9.48, "B2GP-PLYP-D3(BJ)": 9.52, "CCSD(T)": 9.76}, "agreement": "They agree on its sign, and span 0.51 eV (5% of ωB97M-V's).", "of_which_eV": {"zero-point": 0.01, "spin–orbit": 0.0}}, "the_ion's_relaxation_from_the_neutral's_structure_in_ωB97M-V_eV": -0.47, "the_orbital_that_is_emptied_in_ωB97M-V": {"percent_on": {"Cl 3p": 58, "Rh 4d": 41}, "rms_radius_Å": 1.9, "note": "One of the two states is a broken-symmetry singlet, which can make this orbital too local.", "without_that_electron_it_is_a": "singlet"}}, "attachment": {"vertical_electron_affinity": {"eV": {"ωB97M-V": 4.26, "PBE0-D3(BJ)": 3.94, "r²SCAN-D4": 3.63, "B2GP-PLYP-D3(BJ)": 3.9, "CCSD(T)": 4.12}, "agreement": "They agree on its sign, and span 0.63 eV (15% of ωB97M-V's).", "of_which_eV": {"spin–orbit": 0.01}}, "adiabatic_electron_affinity": {"eV": {"ωB97M-V": 4.9, "PBE0-D3(BJ)": 4.67, "r²SCAN-D4": 4.47, "B2GP-PLYP-D3(BJ)": 4.48, "CCSD(T)": 4.75}, "agreement": "They agree on its sign, and span 0.43 eV (9% of ωB97M-V's).", "of_which_eV": {"zero-point": 0.01, "spin–orbit": 0.01}}, "anion's_vertical_detachment_energy": {"eV": {"ωB97M-V": 5.41, "PBE0-D3(BJ)": 4.94, "r²SCAN-D4": 4.53, "B2GP-PLYP-D3(BJ)": 4.89, "CCSD(T)": 5.12}, "agreement": "They agree on its sign, and span 0.88 eV (16% of ωB97M-V's).", "of_which_eV": {"spin–orbit": 0.02}}, "the_ion's_relaxation_from_the_neutral's_structure_in_ωB97M-V_eV": -0.62, "the_extra_electron's_orbital_in_the_relaxed_anion_in_ωB97M-V": {"percent_on": {"Rh 4d": 60, "Cl 3p": 40}, "rms_radius_Å": 1.8, "without_that_electron_it_is_a": "quartet"}}, "breaking": {"a_threshold_is": "The least energy that an electron has to bring, for two parts at rest in their lowest forms. An ion can appear later than that, since no barrier or rate of breaking is calculated, and attachment happens only at the molecule's resonances, which aren't calculated either. A negative threshold means that the step gives out energy. To break a bond into neutrals or an ion pair, an electron usually has to excite the molecule first, which can take several eV more than the energy given. Only the breaks that are listed were calculated, and another, such as one within a ligand or the loss of H2 or HX, may need less.", "breaks": [{"parts": [{"species": "RhCl3", "name": "rhodium trichloride", "spins": {"RhCl3": "singlet", "RhCl3⁺": "quartet", "RhCl3⁻": "quartet"}, "in_ωB97M-V_eV": {"adiabatic ionisation energy": 10.31, "adiabatic electron affinity": 4.24}}, {"species": "Cl", "name": "chlorine atom", "spins": {"Cl": "doublet", "Cl⁺": "triplet", "Cl⁻": "singlet"}, "in_ωB97M-V_eV": {"adiabatic ionisation energy": 12.99, "adiabatic electron affinity": 3.59}}], "thresholds": [{"bond dissociation energy at 0 K": "RhCl4 → RhCl3 + Cl", "eV": {"ωB97M-V": 1.76, "PBE0-D3(BJ)": 2.05, "r²SCAN-D4": 2.39, "B2GP-PLYP-D3(BJ)": 2.04, "CCSD(T)": 1.91}, "agreement": "They agree on its sign, and span 0.63 eV (36% of ωB97M-V's).", "of_which_eV": {"zero-point": -0.03, "spin–orbit": -0.05}}, {"dissociative ionisation": "e⁻ + RhCl4 → RhCl3⁺ + Cl + 2 e⁻", "eV": {"ωB97M-V": 12.07, "PBE0-D3(BJ)": 11.86, "r²SCAN-D4": 11.81, "B2GP-PLYP-D3(BJ)": 11.82, "CCSD(T)": 11.92}, "agreement": "They agree on its sign, and span 0.26 eV (2% of ωB97M-V's).", "of_which_eV": {"zero-point": -0.03, "spin–orbit": -0.04}, "dissociation_energy_of_RhCl4⁺_into_these_in_ωB97M-V_eV": 2.09}, {"dissociative ionisation": "e⁻ + RhCl4 → RhCl3 + Cl⁺ + 2 e⁻", "eV": {"ωB97M-V": 14.75, "PBE0-D3(BJ)": 15.03, "r²SCAN-D4": 15.42, "B2GP-PLYP-D3(BJ)": 14.93, "CCSD(T)": 14.81}, "agreement": "They agree on its sign, and span 0.67 eV (5% of ωB97M-V's).", "of_which_eV": {"zero-point": -0.03, "spin–orbit": -0.02}, "dissociation_energy_of_RhCl4⁺_into_these_in_ωB97M-V_eV": 4.76}, {"dissociative attachment": "e⁻ + RhCl4 → RhCl3⁻ + Cl", "eV": {"ωB97M-V": -2.48, "PBE0-D3(BJ)": -2.07, "r²SCAN-D4": -1.55, "B2GP-PLYP-D3(BJ)": -1.91, "CCSD(T)": -2.24}, "agreement": "They agree on its sign, and span 0.93 eV (38% of ωB97M-V's).", "of_which_eV": {"zero-point": -0.06, "spin–orbit": -0.1}, "dissociation_energy_of_RhCl4⁻_into_these_in_ωB97M-V_eV": 2.43}, {"dissociative attachment": "e⁻ + RhCl4 → RhCl3 + Cl⁻", "eV": {"ωB97M-V": -1.82, "PBE0-D3(BJ)": -1.47, "r²SCAN-D4": -1.18, "B2GP-PLYP-D3(BJ)": -1.46, "CCSD(T)": -1.62}, "agreement": "They agree on its sign, and span 0.64 eV (35% of ωB97M-V's).", "of_which_eV": {"zero-point": -0.03, "spin–orbit": -0.01}, "dissociation_energy_of_RhCl4⁻_into_these_in_ωB97M-V_eV": 3.08}, {"ion pair": "e⁻ + RhCl4 → RhCl3⁺ + Cl⁻ + e⁻", "eV": {"ωB97M-V": 8.49, "PBE0-D3(BJ)": 8.34, "r²SCAN-D4": 8.24, "B2GP-PLYP-D3(BJ)": 8.31, "CCSD(T)": 8.39}, "agreement": "They agree on its sign, and span 0.25 eV (3% of ωB97M-V's).", "of_which_eV": {"zero-point": -0.03, "spin–orbit": 0.0}}]}], "notes": ["In ωB97M-V the lowest dissociative ionisation here is e⁻ + RhCl4 → RhCl3⁺ + Cl + 2 e⁻, at 12.07 eV. It's the lowest in the other methods too.", "In ωB97M-V the lowest dissociative attachment here is e⁻ + RhCl4 → RhCl3⁻ + Cl, at -2.48 eV. It's the lowest in the other methods too."]}, "structures": [{"species": "RhCl4", "spin": "doublet", "⟨S²⟩_in_ωB97M-V": 0.76, "spins_relaxed": ["doublet", "quartet", "sextet"], "electronic_energies_of_other_low_spins_over_this_one_eV": {"quartet": {"ωB97M-V": 0.37, "PBE0-D3(BJ)": 0.15, "r²SCAN-D4": 0.01, "B2GP-PLYP-D3(BJ)": 0.29}}, "starts_relaxed": {"by the learned potential": 42, "by DFT": 16}, "in_ωB97X-D3(BJ)": {"parts": [{"part": "Rh", "count": 1, "Hirshfeld_charge_e": 0.53, "Hirshfeld_spin": 0.6}, {"part": "Cl", "count": 2, "distances_Å": {"Rh–Cl": 2.198}, "Hirshfeld_charge_e": -0.17, "Hirshfeld_spin": 0.16}, {"part": "Cl", "count": 2, "distances_Å": {"Rh–Cl": 2.159}, "Hirshfeld_charge_e": -0.1, "Hirshfeld_spin": 0.04}], "angles_degrees": {"Cl–Rh–Cl": [100, 101, 102, 144]}, "zero_point_energy_eV": 0.134, "harmonic_wavenumbers_cm⁻¹": "74 90 95 97 122 386 425 432 439", "atoms_Å": "Rh 0.000 0.000 0.000; Cl 0.331 -2.027 -0.782; Cl 0.774 2.057 -0.027; Cl -0.157 -0.376 2.121; Cl -2.079 0.314 -0.491"}}, {"species": "RhCl4⁺", "spin": "singlet", "spins_relaxed": ["singlet", "triplet", "quintet"], "electronic_energies_of_other_low_spins_over_this_one_eV": {"triplet": {"ωB97M-V": 0.52, "PBE0-D3(BJ)": 0.39, "r²SCAN-D4": 0.38, "B2GP-PLYP-D3(BJ)": 0.51}}, "starts_relaxed": {"by the learned potential": 44, "by DFT": 18}, "in_ωB97X-D3(BJ)": {"parts": [{"part": "Rh", "count": 1, "Hirshfeld_charge_e": 0.64}, {"part": "Cl", "count": 4, "distances_Å": {"Rh–Cl": 2.117}, "Hirshfeld_charge_e": 0.09}], "angles_degrees": {"Cl–Rh–Cl": [109, 110]}, "zero_point_energy_eV": 0.144, "harmonic_wavenumbers_cm⁻¹": "80 80 81 113 114 439 473 473 473", "atoms_Å": "Rh 0.000 0.000 0.000; Cl 0.971 -1.603 -0.984; Cl 1.085 1.789 -0.322; Cl -0.095 -0.395 2.077; Cl -1.959 0.209 -0.774"}}, {"species": "RhCl4⁻", "spin": "triplet", "⟨S²⟩_in_ωB97M-V": 2.01, "spins_relaxed": ["singlet", "triplet", "quintet"], "electronic_energies_of_other_low_spins_over_this_one_eV": {"singlet": {"ωB97M-V": 0.19, "PBE0-D3(BJ)": 0.34, "r²SCAN-D4": 0.43, "B2GP-PLYP-D3(BJ)": 0.15}}, "starts_relaxed": {"by the learned potential": 60, "by DFT": 25}, "in_ωB97X-D3(BJ)": {"parts": [{"part": "Rh", "count": 1, "Hirshfeld_charge_e": 0.37, "Hirshfeld_spin": 1.49}, {"part": "Cl", "count": 4, "distances_Å": {"Rh–Cl": 2.263}, "Hirshfeld_charge_e": -0.34, "Hirshfeld_spin": 0.13}], "angles_degrees": {"Cl–Rh–Cl": [93, 94, 151]}, "zero_point_energy_eV": 0.124, "harmonic_wavenumbers_cm⁻¹": "52 113 136 136 148 323 344 375 376", "atoms_Å": "Rh 0.000 0.000 0.000; Cl 0.501 1.388 1.716; Cl -0.401 1.703 -1.436; Cl -0.721 -1.663 1.356; Cl 0.626 -1.429 -1.640"}}], "notes_on_the_results": {"doubts": ["CCSD(T) is unsure, since its triples move it by 0.83 eV for e⁻ + RhCl4 → RhCl3⁻ + Cl.", "The methods disagree on the spin of RhCl3: the triplet is lower in PBE0-D3(BJ) and r²SCAN-D4, by up to 0.24 eV. The relaxed RhCl3 is taken as the singlet in every method.", "The methods disagree on the spin of RhCl3: the quintet is lower in r²SCAN-D4, by up to 0.02 eV. The relaxed RhCl3 is taken as the singlet in every method.", "The methods disagree on the spin of RhCl3⁺: the doublet is lower in ωB97M-V, by up to 0.04 eV. The relaxed RhCl3⁺ is taken as the quartet in every method.", "The doublet of RhCl3⁻ lies too close to its quartet to be sure of its spin.", "In ωB97M-V, RhCl4⁺ at the neutral's structure is a mixture of spins (⟨S²⟩ is 0.39, against 0.00 for a pure singlet), and no energy is corrected for that."]}, "run_times": ["search over shapes, conformers and spins, with the learned potential OrbMol-v2 (5 atoms): 25 s on 4 vCPUs (AMD EPYC).", "ωB97X-D3(BJ) relaxations of a neutral species, with its vibrations, and its single points in four functionals and with spin–orbit coupling, and its ions at that structure, its Hartree–Fock orbitals and its dipole in small fields, in PySCF (5 atoms): 1,248 s on 8 vCPUs (AMD EPYC).", "CCSD(T) in a quadruple-zeta basis, in PySCF, 12 runs (4 to 5 atoms): 240 to 6,239 s each on 16 vCPUs (AMD EPYC, Intel Xeon).", "search over the ions' shapes, conformers and spins, with the learned potential OrbMol-v2, 2 runs (4 to 5 atoms): 24 to 48 s each on 4 vCPUs (AMD EPYC).", "ωB97X-D3(BJ) relaxations of a cation, with its vibrations, and its single points in four functionals and with spin–orbit coupling, in PySCF (5 atoms): 1,388 s on 8 vCPUs (AMD EPYC).", "ωB97X-D3(BJ) relaxations of an anion, with its vibrations, and its single points in four functionals and with spin–orbit coupling, in PySCF (5 atoms): 1,663 s on 8 vCPUs (AMD EPYC).", "ωB97X-D3(BJ) relaxations of a neutral species, with its vibrations, and its single points in four functionals and with spin–orbit coupling, and its ions at that structure, its Hartree–Fock orbitals and its dipole in small fields, in PySCF, 2 runs (1 to 4 atoms): 20 to 1,106 s each on 4 vCPUs (AMD EPYC).", "ωB97X-D3(BJ) relaxations of a cation, with its vibrations, and its single points in four functionals and with spin–orbit coupling, in PySCF, 2 runs (1 to 4 atoms): 14 to 1,801 s each on 4 vCPUs (AMD EPYC).", "ωB97X-D3(BJ) relaxations of an anion, with its vibrations, and its single points in four functionals and with spin–orbit coupling, in PySCF, 2 runs (1 to 4 atoms): 13 to 1,910 s each on 4 vCPUs (AMD EPYC).", "CCSD(T) in a quadruple-zeta basis, in PySCF, 3 runs (1 atoms): 6 to 10 s each on 4 vCPUs (AMD EPYC).", "a repeat of two charges' ωB97M-V single points, for the orbital between them, in PySCF (5 atoms): 102 s on 8 vCPUs (Intel Xeon)."]}